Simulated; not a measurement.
{"formula": "CaLa2Co", "space_group": "R-3m", "property": "Bader charges", "method": {"name": "r²SCAN, with Bader's analysis of the density", "program": "our DFT code", "known_error": "In our tests on over 100 crystals, our DFT code's and VASP's mean charges of an element differed by 0.01 e in the median, and by about 0.3 e at most, in perchlorates, where our DFT code's match a calculation with all the electrons."}, "notes": ["A Bader charge is not an oxidation state: in a salt it's usually smaller, and in an alloy it also counts how the atoms share the space.", "Our own script averages the atoms' charges, and gives any maximum of the density on a bond between two like atoms of a non-metal or metalloid to those atoms.", "Electrons between the atoms, as in an electride, count as an atom's unless the density has a maximum there.", "The remaining notes are on the crystal's structure and ground state.", "r²SCAN puts the magnetic metals Cr, Fe and Co too low in energy beside many of their compounds, so one that has been made can seem unstable, most of all where that element is among its competing phases."], "caution": "The crystal's structure or ground state is in some doubt; see the notes after the results.", "values": {"mean_charges_e": {"Ca": 0.08, "La": 0.68, "Co": -1.45}, "mean_basin_volumes_Å3": {"Ca": 44.5, "La": 35.2, "Co": 23.9}}, "structure": {"cell": {"a": 4.013, "c": 29.884}, "sites": [["Ca", "3a", 0, 0, 0], ["La", "6c", 0, 0, 0.2166], ["Co", "3b", 0, 0, 0.5]], "relaxed_in": "r²SCAN", "starting_structure": "a calculated one from the Alexandria database"}, "ground_state": {"method": "r²SCAN", "program": "our DFT code", "energy_above_hull_meV_per_atom": 92, "magnetic_order": "none"}, "notes_on_the_results": {"notes": ["The remaining notes are on the crystal's structure and ground state.", "Another structure of this formula, one from Alexandria in space group R3m, lies 9 meV per atom below the crystal."]}, "run_times": {"this_property": ["Our DFT code, r²SCAN single point with Bader charges (4 atoms, 2,000 k-points): 29 s on 4 vCPUs (Intel Xeon)."]}}